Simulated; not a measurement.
{"formula": "Ag3AuSn6", "space_group": "P2_1/c", "property": "Mössbauer parameters", "of": {"nucleus": "119Sn"}, "method": {"name": "r²SCAN", "program": "dft", "known_error": "In our tests its isomer shifts missed 27 measured ones by 0.12 mm/s on average, and its splittings were typically a quarter off, and too large for tin(II)."}, "notes": ["The parameters are for atoms at rest. Velocities are for the γ ray of 23.87 keV. The splitting has the sign of eQVzz, for the excited level's tabulated quadrupole moment Q of −132 mb (Stone, IAEA, INDC(NDS)-0833, 2021). A site's number counts its element's sites in the structure's order.", "The isomer shift is against CaSnO₃ or SnO₂, from the density at the nucleus by a straight line that is fitted to the measured shifts of 27 sites. How well it ranks similar crystals hasn't been tested.", "Spin–orbit coupling is left out, which can move the gradients at and beside Au and Sn. In our tests it moved some heavy elements' by next to nothing, and Bi's in Bi₂Se₃ by over half.", "Where the asymmetry is near 1, the signs and Vzz's axis say little.", "The remaining notes are on the crystal's structure and ground state.", "r²SCAN puts grey tin, the reference for Sn, about 0.1 eV per atom too far below white tin, the metal (against the real difference in Mehl et al., arXiv:2010.07168). So a metal's formation energy can be about 0.1 eV too high for each Sn atom, as our fit to measured intermetallics also finds, with a wide scatter. That changes its energy above the hull only where elemental Sn is a competing phase."], "values": {"sites": {"Sn1": {"isomer_shift_mm_per_s": 2.51, "quadrupole_splitting_mm_per_s": -1.17, "Vzz_1e21_V_per_m2": 13.0, "asymmetry": 0.72, "Vzz_axis": "at 74° to its shortest bond (to Ag)"}, "Sn2": {"isomer_shift_mm_per_s": 2.55, "quadrupole_splitting_mm_per_s": -0.26, "Vzz_1e21_V_per_m2": 3.12, "asymmetry": 0.34, "Vzz_axis": "at 60° to its shortest bond (to Au)"}, "Sn3": {"isomer_shift_mm_per_s": 2.52, "quadrupole_splitting_mm_per_s": 0.34, "Vzz_1e21_V_per_m2": 3.55, "asymmetry": 0.97}}, "mean_isomer_shift_mm_per_s": 2.53}, "structure": {"cell": {"a": 7.361, "b": 6.639, "c": 12.08, "beta": 126.72}, "sites": [["Ag", "2a", 0, 0, 0], ["Ag", "4e", 0.2817, 0.2284, 0.7494], ["Au", "2d", 0.5, 0, 0.5], ["Sn", "4e", 0.0817, 0.5986, 0.7533], ["Sn", "4e", 0.2332, 0.6173, 0.0899], ["Sn", "4e", 0.4395, 0.1225, 0.0843]], "relaxed_in": "r²SCAN", "starting_structure": "a calculated one from the Alexandria database"}, "ground_state": {"method": "r²SCAN", "program": "dft", "energy_above_hull_meV_per_atom": 111, "magnetic_order": "none"}, "notes_on_the_results": {"notes": ["At Sn2, a coarser mesh of k-points changes the quadrupole splitting by 0.02 mm/s.", "At Sn3, a coarser mesh of k-points changes the quadrupole splitting by 0.03 mm/s.", "At Sn3 the asymmetry is so near 1 that the quadrupole splitting and Vzz have no sign.", "By Löwdin's projections, Sn1's valence shell holds 1.68 s and 2.62 p electrons, of which the p orbital along the axis of Vzz holds 0.74 electrons, and the two across it 0.94 each on average; Sn2's valence shell holds 1.67 s and 2.60 p electrons, of which the p orbital along the axis of Vzz holds 0.81 electrons, and the two across it 0.89 each on average; Sn3's valence shell holds 1.66 s and 2.62 p electrons, of which the p orbital along the axis of Vzz holds 0.82 electrons, and the two across it 0.90 each on average. These counts move charge from anions to cations, so they compare only between sites with like neighbours, and to about 0.03 electron. In our tests an imbalance of under 0.2 electron followed the gradient poorly. In a few test crystals an s electron was worth about +3.6 mm/s of shift, and a p electron −0.4."]}, "run_times": {"this_property": ["r²SCAN single point with electric field gradients, 2 runs (20 atoms): 39 s (200 k-points) and 69 s (420 k-points) on 16 vCPUs (Intel Xeon).", "r²SCAN single point (20 atoms, 200 k-points): 76 s on 16 vCPUs (Intel Xeon).", "Together these used 49 vCPU-minutes."]}}